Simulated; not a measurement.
{"formula": "SrLaPS", "space_group": "R3m", "property": "spin–orbit splittings at the band edges", "method": {"name": "r²SCAN with spin–orbit coupling", "program": "dft", "known_error": "In our tests on 11 semiconductors with no atom heavier than tellurium, r²SCAN's split-off energies were typically 5% under the measured ones (in Carrier and Wei, arXiv:cond-mat/0403409), while its gaps are usually too narrow, and its spin splittings have had only one test against measurement (Sakano et al., arXiv:1205.3005)."}, "notes": ["The bands, and so the gap, were made self-consistent with spin–orbit coupling, with no atom moved.", "Coordinates of k are in the reciprocal axes of the conventional cell.", "The remaining notes are on the crystal's structure and ground state.", "The gap in r²SCAN+rVV10 is typically 20 to 30% too narrow, by our tests."], "structure": {"cell": {"a": 4.286, "c": 20.951}, "sites": [["Sr", "3a", 0, 0, 0], ["La", "3a", 0, 0, 0.4956], ["P", "3a", 0, 0, 0.7546], ["S", "3a", 0, 0, 0.2467]], "relaxed_in": "r²SCAN+rVV10", "starting_structure": "a calculated one from the Alexandria database"}, "values": {"r²SCAN_gap_without_the_coupling_eV": 1.21, "r²SCAN_gap_with_the_coupling_eV": 1.18, "valence_top_at": "Γ", "conduction_bottom_at": "zone-boundary point k = (0, 0.5, 1)", "valence_spin_splitting_meV": 0, "valence_spin_splitting_coefficient_α_eV_Å": "under 0.05", "conduction_spin_splitting_meV": 0, "conduction_spin_splitting_coefficient_α_eV_Å": 0.09}, "ground_state": {"method": "r²SCAN+rVV10", "program": "dft", "energy_above_hull_meV_per_atom": 67, "magnetic_order": "none"}, "notes_on_the_results": {"notes": ["Without the coupling, the valence edge at Γ has three levels within 295 meV. With it, the second pair of levels there lies 43 meV lower than the first, and the third 323 meV lower. The closest fit to one threefold level has a split-off energy of 71 meV. That doesn't count as a value, since unrelated levels can fit an energy so far under their spread by chance.", "Without the coupling, the conduction edge isn't a threefold level that lies clear of the other bands, so it gets no split-off energy.", "Spins at the valence edge: the band's two branches lie within 1 meV of each other. Near Γ they have no splitting that is linear in k, or one with a coefficient under 0.05 eV Å.", "Spins at the conduction edge: the band's two branches lie within 1 meV of each other. Near the zone-boundary point k = (0, 0.5, 1) they part by 2αk, with a linear coefficient α of 0.09 eV Å along [1 0 0] and next to nothing across it. The spins keep mostly to one axis, roughly along [1 3 −1]. Their component along it makes up 99% of their squared length, with each direction of k weighted by its splitting squared. The points that are equivalent to it, or nearly, have other axes, and over them all the share is 34%. Rashba's pattern makes up 53% of the spins' squared length, with the same weights."]}, "run_times": {"this_property": ["r²SCAN single point, 2 runs (4 atoms): 5 s (108 k-points) and 8 s (392 k-points) on 4 vCPUs (AMD EPYC).", "r²SCAN single point with band energies, 2 runs (4 atoms, 108 k-points): 7 s (bands at 8 k-points) and 12 s (bands at 68 k-points) on 4 vCPUs (AMD EPYC).", "r²SCAN+SOC single point with band energies (4 atoms, 108 k-points, with a search for the band edges over many further k-points): 13 s on 16 vCPUs (AMD EPYC).", "Together these used 5.6 vCPU-minutes."]}}